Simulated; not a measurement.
{"formula": "ZrNiGe", "space_group": "F-43m", "property": "relaxed structure and formation energy", "method": {"name": "r²SCAN", "program": "dft", "known_error": "On alloys and other crystals with few anions or none in our tests, it missed measured formation enthalpies by 0.05 eV per atom and volumes by 1.5% on average. Its competing phases and elements may have used one too. Put on one zero, their energies agreed within 0.13 meV per atom in nine of ten, but about one magnetic run in fifty ended in another state."}, "notes": ["A learned potential took the relaxation's first steps, and DFT finished it. No distortion of lower symmetry was looked for, except any that an order of spins or orbitals brings, so the crystal may be unstable against one.", "The hull is built from a list of measured and predicted phases of these elements, in the same method. Most of those were relaxed by a learned potential and then loosely by DFT, which in a few left the potential's cell as it was.", "In our tests the cohesive energies of 22 transition metals missed by 0.4 eV per atom on average, and a compound carries its elements' errors in proportion.", "The formation energy is relative to ω-Zr (lower in r²SCAN than its usual form), ferromagnetic fcc Ni and diamond Ge.", "In an intermetallic compound, boride, carbide or silicide of a transition metal, the gap in r²SCAN can be too wide as well as too narrow."], "values": {"formation_energy_eV_per_atom": -0.855, "energy_above_hull_meV_per_atom": 0, "cohesive_energy_eV_per_atom": 5.6, "band_gap_eV": 0.82, "gap_is_direct": false, "least_direct_gap_eV": 1.29, "density_g_per_cm3": 7.36, "volume_Å3_per_atom": 16.74, "magnetic_order": "none", "dimensions_of_bonding": 3, "is_polar": false, "nearest_neighbours_Å": {"Ni–Ge": 2.54, "Zr–Ni": 2.54}, "neighbours": {"Zr": "4 Ni at 2.54 Å and 6 Ge at 2.93 Å", "Ni": "4 Zr at 2.54 Å and 4 Ge at 2.54 Å", "Ge": "4 Ni at 2.54 Å and 6 Zr at 2.93 Å"}, "lowest_mixture_of_other_formulas": [{"formula": "Zr2NiGe2", "space_group": "C2/m", "share_of_atoms": 0.5, "formation_energy_eV_per_atom": -0.845, "structure_is_from": "Alexandria"}, {"formula": "Zr3Ni4Ge4", "space_group": "Immm", "share_of_atoms": 0.367, "formation_energy_eV_per_atom": -0.759, "structure_is_by_analogy": true}, {"formula": "ZrNi3", "space_group": "P6_3/mmc", "share_of_atoms": 0.133, "formation_energy_eV_per_atom": -0.441, "structure_is_from": "the Materials Project"}], "energy_above_that_mixture_meV_per_atom": -96}, "structure": {"cell": {"a": 5.856}, "sites": [["Zr", "4a", 0, 0, 0], ["Ni", "4c", 0.25, 0.25, 0.25], ["Ge", "4b", 0.5, 0.5, 0.5]], "relaxed_in": "r²SCAN", "before_relaxation": {"source": "a guess, made by putting other elements into another crystal's structure, and relaxing or resizing it with learned potentials", "space_group": "F-43m", "cell": {"a": 5.858}, "sites": [["Zr", "4a", 0, 0, 0], ["Ni", "4c", 0.25, 0.25, 0.25], ["Ge", "4b", 0.5, 0.5, 0.5]]}}, "notes_on_the_results": {"notes": ["Another structure of this formula, one from the Materials Project in space group Pnma, lies 33 meV per atom above the crystal.", "The relaxed crystal is itself among the listed phases, one built by analogy with a form of ZrNiSn.", "No moments survive from a start with parallel spins.", "The band gap is indirect, from Γ to X. The least direct gap lies at X."]}, "run_times": {"relaxation_and_ground_state": ["The learned potential PET-OMat, first guess at the structure, which DFT may not use (3 atoms): 16 s on 4 vCPUs (AMD EPYC).", "r²SCAN single point, 3 runs (3 atoms): from 5 s (9×9×9 k-mesh) to 6 s (1,024 k-points) on 4 vCPUs (AMD EPYC), summing to 17 s.", "r²SCAN relaxation (3 atoms, 7×7×7 k-mesh, 4 steps): 7 s on 4 vCPUs (AMD EPYC).", "r²SCAN single point with band energies, 3 runs (3 atoms, 432 k-points): from 5 s (bands at 97 k-points) to 5 s (bands at 11 k-points) on 4 vCPUs (AMD EPYC), summing to 15 s.", "Together these used 3.7 vCPU-minutes."]}}